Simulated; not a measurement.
{"formula": "TlSbSiSe4", "space_group": "P2_1/m", "property": "Bader charges", "method": {"name": "r²SCAN+rVV10, with Bader's analysis of the density", "program": "our DFT code", "known_error": "In our tests on over 100 crystals, our DFT code's and VASP's mean charges of an element differed by 0.01 e in the median, and by about 0.3 e at most, in perchlorates, where our DFT code's match a calculation with all the electrons."}, "notes": ["Sites are numbered by element in the order of the structure's list, and are given only where an element's atoms differ by 0.05 e or more.", "A Bader charge is not an oxidation state: in a salt it's usually smaller, and in an alloy it also counts how the atoms share the space.", "Our own script averages the atoms' charges, and gives any maximum of the density on a bond between two like atoms of a non-metal or metalloid to those atoms.", "The values leave out spin–orbit coupling.", "The remaining notes are on the crystal's structure and ground state.", "The gap in r²SCAN+rVV10 is typically 20 to 30% too narrow, by our tests."], "structure": {"cell": {"a": 6.692, "b": 6.918, "c": 8.846, "beta": 108.93}, "sites": [["Tl", "2e", 0.2484, 0.25, 0.0604], ["Sb", "2e", 0.2359, 0.25, 0.5184], ["Si", "2e", 0.7776, 0.25, 0.6852], ["Se", "2e", 0.577, 0.25, 0.8421], ["Se", "2e", 0.5746, 0.25, 0.4205], ["Se", "4f", -0.0015, 0.0076, 0.2723]], "relaxed_in": "r²SCAN+rVV10", "starting_structure": "a calculated one from the Alexandria database"}, "values": {"mean_charges_e": {"Tl": 0.63, "Sb": 1.07, "Si": 2.25, "Se": -0.99}, "charges_of_unlike_sites_e": {"Se1": -1.08, "Se2": -0.95, "Se3": -0.96}, "mean_basin_volumes_Å3": {"Tl": 30.9, "Sb": 23.0, "Si": 7.8, "Se": 33.0}}, "ground_state": {"method": "r²SCAN+rVV10", "program": "our DFT code", "energy_above_hull_meV_per_atom": 35, "magnetic_order": "none"}, "run_times": {"this_property": ["Our DFT code, r²SCAN+rVV10 single point with Bader charges (14 atoms, 96 k-points): 23 s on 16 vCPUs (Intel Xeon)."]}}